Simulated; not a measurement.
{"formula": "YNiGaGe2", "space_group": "Cmmm", "property": "electric field gradients and quadrupole couplings", "method": {"name": "r²SCAN", "program": "our DFT code", "known_error": "In our tests on 74 crystals, 83 quadrupole couplings of various elements lay typically 10% from the measured ones, and within 25% four times in five, though small ones can be far off."}, "notes": ["The gradients are for atoms at rest. Vzz is the tensor's principal value of largest size. A coupling is the size of eQVzz/h, for the isotope's tabulated quadrupole moment Q (Stone, IAEA, INDC(NDS)-0833, 2021). A site's number counts its element's sites in the structure's order.", "The gradient at Ni is less sure than the known error says. In our repeats of gradients over 0.3 × 10²¹ V/m² that passed our other checks, our DFT code's and VASP's sizes differed by over a quarter at 17 of 48 sites of Ni and 12 of 44 of Ir, against 4% of all others."], "caution": "Some of these results are doubtful; see the notes after them.", "structure": {"cell": {"a": 4.083, "b": 21.88, "c": 4.025}, "sites": [["Y", "4i", 0, 0.1684, 0], ["Ni", "4j", 0, 0.3876, 0.5], ["Ga", "4j", 0, 0.0559, 0.5], ["Ge", "4i", 0, 0.4428, 0], ["Ge", "4j", 0, 0.284, 0.5]], "relaxed_in": "r²SCAN", "starting_structure": "a calculated one, made by putting other elements into a structure from the Materials Project or the Crystallography Open Database and relaxing it with the learned potential PET-OMat"}, "values": {"sites": {"Y": {"Vzz_1e21_V_per_m2": 2.49, "asymmetry": 0.05}, "Ni": {"Vzz_1e21_V_per_m2": -1.23, "asymmetry": 0.2, "isotope": "61Ni", "quadrupole_coupling_size_MHz": 4.81, "highest_NQR_line_MHz": 2.42}, "Ga": {"Vzz_1e21_V_per_m2": 11.7, "asymmetry": 0.74, "Vzz_axis": "along c", "isotope": "69Ga", "quadrupole_coupling_size_MHz": 48.5, "highest_NQR_line_MHz": 26.4}, "Ge1": {"Vzz_1e21_V_per_m2": 10.6, "asymmetry": 0.0, "isotope": "73Ge", "quadrupole_coupling_size_MHz": 50.2, "highest_NQR_line_MHz": 8.36}, "Ge2": {"Vzz_1e21_V_per_m2": 8.23, "asymmetry": 0.01, "isotope": "73Ge", "quadrupole_coupling_size_MHz": 39.0, "highest_NQR_line_MHz": 6.5}}}, "ground_state": {"method": "r²SCAN", "program": "our DFT code", "energy_above_hull_meV_per_atom": 20, "magnetic_order": "none"}, "notes_on_the_results": {"notes": ["By Löwdin's projections, Ga's p orbital along the axis of Vzz holds 0.60 electrons, and the two across it 0.82 each on average. These counts move charge from anions to cations, so they compare only between sites with like neighbours, and to about 0.03 electron. In our tests such counts followed large changes of a gradient, but not always those of about 10%.", "At Y, Ni, Ge1 and Ge2, a coarser mesh of k-points may change the gradient by up to a quarter, or by 0.04 × 10²¹ V/m² where it is small."]}, "run_times": {"this_property": ["Our DFT code, r²SCAN single point with electric field gradients, 2 runs (10 atoms): 20 s (1,056 k-points) and 27 s (2,340 k-points) on 16 vCPUs (AMD EPYC).", "Our DFT code, r²SCAN single point (10 atoms, 528 k-points): 42 s on 4 vCPUs (AMD EPYC).", "Together these used 15 vCPU-minutes."]}}